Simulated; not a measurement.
{"material": "amorphous Sn₅₈Ga₂₅Zn₁₇ oxide", "family": "amorphous oxide semiconductors", "design": {"base": "Sn", "second": "Zn", "second_percent": 17, "third": "Ga", "third_percent": 25, "fourth": null, "fourth_percent": 0}, "nominal_atomic_percent": {"Ga": 9.24, "O": 63.03, "Sn": 21.44, "Zn": 6.28}, "method": "One cell of this glass, which learned potentials quenched from the melt and DFT then relaxed. One cell's values scatter about the glass's. Springs kept the hot anions from pairing. So fast a quench leaves more disorder than a real glass has, and the composition may really crystallise or unmix. VASP then calculated the cells in r²SCAN+rVV10 at one k-point, without spin. A cell counts as relaxed if no force is over 0.15 eV/Å. A learned potential proposes how the ions follow a strain or a field, and directions in which it slides are pinned. That can leave one cell's modulus a fifth too high. The moduli are Voigt's averages, an upper bound. Neighbours are counted within 1.32 times the cation's usual distance to its three nearest anions, and their means are over the cations. The mean bond length averages each kind of bond's median. The formation energy is from the elements' crystals and molecules, whose runs had their own cutoff and k-meshes, with no correction. The electrons' responses are plain r²SCAN's. The spectrum is of independent electrons on a finer mesh, with the empty bands raised by HSE06's shift. Tauc's line is fitted where α is 30,000 to 200,000 per cm, and no gap is given where it ends well below the cells' lowest transitions. The index is at 633 nm, from ε∞ in a finite field, with that spectrum's dispersion.", "check_against_measurements": {"summary": "Against measurements on dense films and bulk glasses of oxides and oxynitrides, this method's mean error, and its root-mean-square error in a change, were: density 1% low and 5% (45 cases); Young's modulus 18% low and 21% (29 cases); index 1% high and 3% (34 cases); dielectric constant κ 3% low and 37% (76 cases); Tauc gap 13% low and 23% (31 cases, and 1 with no value). Over amorphous materials of all sorts, they were 1% high and 2% for 50 bond lengths, and 1% high and 13% for 53 coordination numbers. No formation energy or thermal conductivity was compared.", "properties": {"density": {"bar": "met", "least_change_taken_as_resolved": "12%"}, "Young's modulus": {"bar": "missed, with an error in a change of 21% (23% among films), against a bar of 11% and 64% for predicting no change", "least_change_taken_as_resolved": "26%"}, "refractive index": {"bar": "missed, with an error in a change of 4.1% among films, against a bar of 3.5% and 19% for predicting no change", "least_change_taken_as_resolved": "7%"}, "dielectric constant κ": {"bar": "missed, with an error in a change of 37% (45% among films), against a bar of 15% and 90% for predicting no change", "least_change_taken_as_resolved": "57%"}, "mean bond length": {"bar": "missed, with an error in a change of 2.7% among films, against a bar of 2% and 22% for predicting no change", "least_change_taken_as_resolved": "4%"}, "mean coordination number": {"bar": "missed, with an error in a change of 13% (15% among films), against a bar of 10% and 69% for predicting no change", "least_change_taken_as_resolved": "17%"}}}, "atoms_in_the_cell": {"Ga": 8, "O": 63, "Sn": 22, "Zn": 7}, "density_g_per_cm3": 6.257, "youngs_modulus_gpa": 114.879, "mean_coordination": 5.405, "mean_bond_length_angstrom": 2.041, "formation_energy_ev_per_atom": -1.758, "bulk_modulus_gpa": 115.557, "shear_modulus_gpa": 43.048, "failures": [], "structure_from_the_learned_potential": {"cubic_cell_side_angstrom": 10.727, "positions_angstrom": {"Ga": [[6.593, 3.758, 1.719], [10.355, 0.466, 9.174], [2.515, 9.106, 3.089], [1.862, 10.603, 6.315], [8.372, 6.746, 3.396], [9.681, 4.259, 3.899], [4.071, 0.083, 8.45], [8.439, 2.434, 0.015]], "O": [[5.916, 3.61, 3.382], [8.749, 0.183, 6.991], [9.782, 3.661, 0.239], [6.186, 9.959, 6.693], [0.979, 4.631, 8.113], [10.324, 5.146, 5.468], [4.935, 4.031, 8.52], [6.211, 6.605, 9.344], [7.651, 4.412, 6.99], [5.366, 0.795, 3.021], [0.831, 0.706, 7.819], [4.33, 8.93, 8.964], [9.951, 2.796, 7.699], [8.518, 7.543, 0.376], [1.469, 8.822, 7.106], [1.792, 9.286, 10.148], [9.961, 9.39, 9.42], [6.947, 7.402, 2.607], [4.928, 3.197, 1.01], [6.888, 10.583, 0.943], [0.922, 2.598, 5.789], [0.311, 6.484, 10.225], [3.201, 3.345, 4.093], [3.64, 10.03, 6.754], [2.899, 0.565, 4.734], [5.894, 1.818, 5.646], [8.822, 0.277, 4.333], [1.105, 8.43, 4.292], [1.419, 4.633, 1.046], [2.335, 1.91, 1.987], [0.05, 2.907, 3.17], [6.945, 3.072, 9.891], [5.082, 4.487, 5.934], [3.155, 1.735, 7.377], [3.451, 6.015, 0.255], [3.375, 9.908, 1.525], [9.738, 5.773, 2.481], [2.44, 7.045, 8.897], [8.694, 2.865, 4.923], [7.354, 5.143, 0.833], [2.584, 6.399, 6.172], [0.374, 0.177, 5.159], [8.752, 5.372, 9.128], [5.492, 1.27, 8.55], [9.204, 8.18, 4.416], [9.126, 10.075, 1.929], [10.526, 6.867, 7.303], [4.048, 8.957, 4.134], [2.184, 7.751, 1.796], [7.852, 2.293, 1.82], [5.081, 8.136, 1.004], [2.571, 3.272, 9.586], [1.134, 10.341, 2.529], [7.094, 9.454, 9.265], [3.579, 0.811, 10.15], [8.663, 0.841, 9.832], [7.94, 7.848, 6.847], [0.497, 1.284, 10.617], [7.982, 5.145, 4.217], [4.232, 6.026, 3.206], [5.073, 7.289, 6.729], [6.661, 9.734, 4.128], [1.686, 5.6, 3.957]], "Sn": [[1.947, 5.188, 9.85], [1.458, 2.686, 7.836], [3.351, 7.971, 7.266], [4.975, 10.699, 4.998], [9.702, 4.885, 7.422], [2.513, 5.849, 2.134], [7.461, 0.484, 2.781], [3.572, 5.157, 4.878], [4.607, 2.61, 9.895], [6.351, 8.119, 8.007], [8.388, 9.501, 0.067], [2.003, 0.313, 0.691], [6.826, 3.723, 5.153], [9.788, 1.581, 5.983], [0.727, 6.826, 5.432], [6.797, 4.775, 8.818], [0.559, 8.014, 8.853], [9.35, 5.666, 0.413], [3.353, 8.093, 0.007], [10.306, 9.706, 3.577], [1.697, 2.027, 3.976], [7.931, 9.443, 5.696]], "Zn": [[5.254, 7.785, 3.216], [4.741, 2.736, 6.929], [5.175, 10.136, 1.347], [4.353, 2.46, 2.752], [0.568, 2.908, 1.245], [6.575, 6.967, 0.651], [7.207, 0.45, 8.247]]}}, "structure_relaxed_by_dft": {"cubic_cell_side_angstrom": 10.714, "positions_angstrom": {"Ga": [[6.584, 3.754, 1.716], [10.323, 0.466, 9.13], [2.515, 9.094, 3.087], [1.865, 10.59, 6.3], [8.368, 6.738, 3.399], [9.665, 4.245, 3.881], [4.075, 0.08, 8.441], [8.429, 2.431, 0.02]], "O": [[5.905, 3.607, 3.382], [8.769, 0.173, 7.002], [9.774, 3.66, 0.231], [6.19, 9.952, 6.699], [0.986, 4.627, 8.091], [10.3, 5.131, 5.462], [4.913, 4.046, 8.522], [6.19, 6.596, 9.337], [7.632, 4.401, 6.987], [5.358, 0.787, 3.018], [0.839, 0.704, 7.79], [4.322, 8.913, 8.951], [9.929, 2.786, 7.706], [8.513, 7.531, 0.376], [1.468, 8.819, 7.101], [1.79, 9.269, 10.131], [9.945, 9.373, 9.402], [6.952, 7.422, 2.614], [4.908, 3.205, 1.012], [6.887, 10.573, 0.944], [0.924, 2.617, 5.788], [0.319, 6.473, 10.206], [3.182, 3.348, 4.085], [3.649, 10.016, 6.737], [2.898, 0.56, 4.713], [5.891, 1.808, 5.634], [8.81, 0.266, 4.336], [1.112, 8.435, 4.302], [1.413, 4.626, 1.033], [2.329, 1.905, 1.98], [0.042, 2.889, 3.157], [6.924, 3.068, 9.888], [5.07, 4.48, 5.93], [3.152, 1.736, 7.365], [3.464, 6.003, 0.254], [3.366, 9.893, 1.52], [9.737, 5.76, 2.481], [2.446, 7.025, 8.875], [8.674, 2.848, 4.915], [7.354, 5.145, 0.837], [2.572, 6.401, 6.156], [0.379, 0.203, 5.131], [8.739, 5.368, 9.119], [5.492, 1.28, 8.534], [9.22, 8.158, 4.433], [9.121, 10.051, 1.93], [10.508, 6.869, 7.289], [4.044, 8.94, 4.145], [2.17, 7.73, 1.791], [7.848, 2.285, 1.83], [5.078, 8.133, 1.011], [2.567, 3.262, 9.574], [1.123, 10.327, 2.508], [7.08, 9.443, 9.262], [3.575, 0.81, 10.14], [8.641, 0.837, 9.82], [7.937, 7.824, 6.843], [0.495, 1.287, 10.574], [7.962, 5.137, 4.21], [4.225, 6.026, 3.21], [5.074, 7.28, 6.709], [6.653, 9.712, 4.132], [1.667, 5.595, 3.945]], "Sn": [[1.958, 5.183, 9.831], [1.455, 2.681, 7.832], [3.349, 7.959, 7.253], [4.966, 10.685, 4.993], [9.689, 4.883, 7.415], [2.514, 5.827, 2.129], [7.451, 0.479, 2.784], [3.558, 5.151, 4.876], [4.6, 2.608, 9.885], [6.343, 8.107, 8.004], [8.381, 9.484, 0.069], [1.991, 0.31, 0.682], [6.814, 3.72, 5.148], [9.778, 1.587, 5.98], [0.706, 6.816, 5.413], [6.784, 4.772, 8.814], [0.562, 8.004, 8.84], [9.354, 5.663, 0.415], [3.356, 8.083, 0.012], [10.298, 9.697, 3.573], [1.688, 2.021, 3.971], [7.925, 9.428, 5.701]], "Zn": [[5.252, 7.782, 3.217], [4.743, 2.732, 6.927], [5.163, 10.145, 1.336], [4.341, 2.454, 2.749], [0.573, 2.895, 1.233], [6.561, 6.957, 0.662], [7.206, 0.456, 8.248]]}}, "run_times": ["melt and quench on the learned potential PET-MAD-S 1.6 (with VASP's single points, to correct its pressure), 6 runs (97 to 103 atoms): 2,408 to 3,679 s each on 16 vCPUs (AMD EPYC, Intel Xeon).", "r²SCAN+rVV10 relaxation in VASP, 6 runs (97 to 103 atoms): 687 to 2,370 s each on 16 vCPUs (AMD EPYC, Intel Xeon).", "r²SCAN response to a field in VASP, 4 runs (97 to 103 atoms): 1,376 to 2,655 s each on 16 vCPUs (AMD EPYC, Intel Xeon).", "r²SCAN+rVV10 force constants in VASP, 4 runs (97 to 103 atoms): 1,511 to 2,356 s each on 16 vCPUs (AMD EPYC).", "r²SCAN+rVV10 elastic constants in VASP, 6 runs (97 to 103 atoms): 2,598 to 3,944 s each on 16 vCPUs (AMD EPYC, Intel Xeon).", "HSE06 levels in VASP, 4 runs (97 to 103 atoms): 244 to 466 s each on 16 vCPUs (AMD EPYC, Intel Xeon).", "r²SCAN optical spectrum in VASP, 4 runs (97 to 103 atoms): 1,626 to 6,812 s each on 16 vCPUs (AMD EPYC, Intel Xeon)."]}